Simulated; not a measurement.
{"subject": "Segregation of Ag in place of Cu to the Σ5 (310)[001] symmetric tilt boundary of CuAl2 (θ phase)", "series": ["Guests in place of Cu at the Σ5 (310)[001] symmetric tilt boundary of CuAl2 (θ phase), in which the guest changes", "Ag in place of Cu at the grain boundaries of CuAl2 (θ phase), in which the boundary changes"], "method": "Plane-wave PAW r²SCAN, at a cutoff of 450 eV, with no spin–orbit coupling, zero-point energy or entropy. The periodic cell has 168 sites and one guest for every 0.91 nm² of the boundary, 9.6 Å from its images. Its size is fixed, and its second boundary, whose atoms are held, is 13.4 Å away. The learned potential PET-MAD proposed forms at the boundary from 24 starts. r²SCAN relaxed 3 of those forms, mostly the likeliest to be lowest. The perfect crystal, in a cell of 96 sites, was searched likewise. Throughout, the perfect crystal included, the guest replaces one Cu atom. It may prefer another sort of site, which isn't compared here. A guest beside a vacancy wasn't tried, and a large one may lie lower there. Relaxations ran to 0.015 eV/Å, looser than the program's default, on 4 k-points with a Gaussian smearing of 0.25 eV. Each energy is a single point on 23 k-points, at a smearing of 0.15 eV, with a search for lower electronic states, extrapolated to no smearing. In those the program solves a few k-points and interpolates to the rest, which isn't its default, and the search's trials take a coarser mesh. The other cells' meshes are about as dense. The other methods are such single points on r²SCAN's lowest structures, scaled to their own volume of CuAl2: PBEsol (360 eV, lengths × 1.0011) and RPBE (360 eV, lengths × 1.0199). Neighbours are an element's atoms up to 1.25 times as far as its nearest. A segregation energy is a form's energy less that of the guest's lowest form in the perfect crystal, so a negative one means that the boundary binds it. Whether the guest would dissolve or precipitate isn't tested.", "known_errors": "In our tests on 6 cases in conducting compounds, twice the area moved the lowest segregation energy by 0.03 eV on average (3% of the mean size, and at most 0.05 eV), and the change in the work of separation by 0.02 eV on average (2% of the mean size, and at most 0.03 eV). Harder searches on other potentials found a form over 0.05 eV lower, in the bulk or at the boundary, in 1 of 20 random cases, and on the faces in 1 of 20. The wider cells were of NiAl, RuAl and TiN, the searches were in those, ZrN and TaN, and neither had a silicide or an antisite.", "lab_check": "Too few measurements could be compared to pass or fail our segregation energies in conducting compounds. Against the only one, a loosely measured free energy in NiAl, r²SCAN bound the guest too strongly, by 438% of the measured size.", "clean_boundary": {"method": "r²SCAN", "crystal": "θ phase", "sigma": 5, "disorientation_deg": 36.87, "energy_J_m2": 0.273, "excess_volume_A": 0.07, "work_of_separation_J_m2": 2.49, "roomiest_hole_radius_A": 1.96, "roomiest_hole_radius_in_the_bulk_A": 1.85, "repeat_in_coincidence_cells": 1, "found_by": "A search of 829 trials on interatomic potentials, ranked by the learned PET-MAD, varied the grains' slide, the boundary's number of atoms and its repeat, at the crystal's composition. r²SCAN relaxed the lowest candidates, and this is the lowest of those that ended soundly, or the simplest that ties with it."}, "in_the_perfect_crystal": [{"form": "in place of Cu", "r²SCAN": {"site_without_the_guest": {"neighbours": "2 Cu at a mean 2.40 Å and 8 Al at a mean 2.56 Å", "Voronoi_volume_A3": 12.1}, "guest_to_neighbours_A": {"Cu": [2.46, 2.46], "Al": [2.65, 2.65, 2.65, 2.65, 2.65, 2.65, 2.65, 2.65]}, "guest_Voronoi_volume_A3": 13.4, "largest_move_of_the_host_A": 0.1, "guest_Bader_charge_e": -2.2}}], "at_the_boundary": [{"form": "in place of Cu, on the plane", "such_places_per_nm2": 4.39, "r²SCAN": {"site_without_the_guest": {"neighbours": "2 Cu at a mean 2.40 Å and 8 Al at a mean 2.57 Å", "Voronoi_volume_A3": 12.3}, "guest_to_neighbours_A": {"Cu": [2.46, 2.47], "Al": [2.62, 2.62, 2.66, 2.66, 2.67, 2.68, 2.72, 2.72]}, "guest_Voronoi_volume_A3": 13.8, "largest_move_of_the_host_A": 0.17, "guest_Bader_charge_e": -2.08, "segregation_energy_eV": -0.09}}, {"form": "in place of Cu, 2.0 Å from the plane", "such_places_per_nm2": 8.78, "r²SCAN": {"site_without_the_guest": {"neighbours": "2 Cu at a mean 2.40 Å and 8 Al at a mean 2.57 Å", "Voronoi_volume_A3": 12.3}, "guest_to_neighbours_A": {"Cu": [2.42, 2.51], "Al": [2.5, 2.63, 2.65, 2.66, 2.67, 2.69, 2.72, 2.97]}, "guest_Voronoi_volume_A3": 14.0, "largest_move_of_the_host_A": 0.3, "guest_Bader_charge_e": -1.94, "segregation_energy_eV": -0.06}}], "lowest_form": {"segregation_energy_eV": {"r²SCAN": -0.09, "PBEsol": -0.07, "RPBE": -0.07}, "agreement": "The methods agree on the sign. In r²SCAN, PBEsol and RPBE the boundary binds the guest. They span 0.02 eV, or 22% of the largest."}, "cohesion": {"method": "The cell is parted at a cut whose work is within 3% of the least that was found for the clean boundary, by 13 Å of vacuum, with a dipole correction, and relaxed. The change in the work of separation is the guest's energy on the faces less that in its lowest form at the boundary (Rice and Wang's measure), so a positive one strengthens it and a negative one embrittles it. This is ideal brittle parting, with no plasticity, and it matters only as far as the guest gathers there. r²SCAN relaxed 2 of the potential's forms on the faces.", "lab_check": "Too few measurements could be compared to pass or fail our changes to cohesion in conducting compounds. r²SCAN had the right sign for 0 of 2 guests that mechanical tests find to strengthen NiAl's boundaries, or for 2 of 2 with the guest left where the cut finds it. No other compound was checked.", "with_the_guest_in_its_lowest_form_on_or_just_under_either_face": {"form": "in place of Cu, in the outermost plane of a face that ends in Al and Cu", "r²SCAN": {"site_without_the_guest": {"neighbours": "2 Cu at a mean 2.40 Å and 5 Al at a mean 2.50 Å"}, "guest_off_that_site_A": 0.37, "guest_to_neighbours_A": {"Cu": [2.48, 2.5], "Al": [2.66, 2.67, 2.72, 2.73, 2.87]}, "largest_move_of_the_host_A": 0.31, "guest_Bader_charge_e": -0.8, "change_in_work_function_eV": -0.01, "segregation_energy_eV": -0.73}, "change_in_work_of_separation_eV_per_guest": {"r²SCAN": -0.64, "PBEsol": -0.56, "RPBE": -0.56}, "at_this_coverage": {"r²SCAN": {"J_m2": -0.11, "percent_of_the_clean_work": -4.5}}, "agreement": "The methods agree on the sign. In r²SCAN, PBEsol and RPBE it lowers the work of separation of the boundary. They span 0.08 eV, or 12% of the largest."}, "with_the_guest_left_where_that_cut_finds_it": "the same form"}, "structure": {"about": "The lowest form at the boundary, relaxed in r²SCAN, in Å, from the guest outwards. The boundary is normal to z.", "cell": [[9.599, 0.0, 0.0], [-2.4, 9.489, 0.0], [0.0, 0.0, 26.702]], "atoms": "Ag 0.00 0.00 0.00; Cu 2.46 0.07 0.00; Cu -2.47 0.04 0.00; Al -1.31 -1.48 -1.72; Al -1.31 -1.48 1.73; Al 1.26 0.41 -2.31; Al 1.26 0.41 2.31; Al 1.27 2.35 0.00; Al 1.25 -2.37 0.00; Al -1.23 1.86 1.55; Al -1.22 1.87 -1.55; Cu 0.01 -3.63 2.01; Cu 0.02 -3.64 -2.01; Al -1.20 -4.01 0.00; Al 3.59 -1.45 1.66; Al 3.60 -1.44 -1.65; Al 1.20 -2.00 -3.53; Al 1.19 -2.00 3.53; Al -3.60 0.38 -2.26; Al -3.60 2.29 0.00; Al -3.60 0.38 2.27; Al -1.19 -0.19 -4.11; Al -1.19 -0.18 4.11; Al -3.64 -2.30 0.00; Cu 0.00 2.04 -3.81; Cu 0.00 2.04 3.81; Al 3.62 1.81 1.54; Al 3.63 1.81 -1.53; Al -1.25 4.21 0.01; Al 1.19 3.65 -2.30; Al 1.19 3.65 2.30; Cu 2.36 -3.64 1.99; Cu 2.37 -3.64 -1.99; Cu -4.80 0.04 0.00; Cu -2.45 -3.67 -2.00; Cu -2.45 -3.67 2.00; Cu -2.39 2.04 -3.81; Cu -2.40 2.04 3.81; Cu 2.41 2.06 3.82; Cu 2.42 2.06 -3.82; Al -3.61 -2.02 -3.53; Al -3.61 -2.02 3.53; Al 3.61 -0.19 -4.09; Al 3.61 -0.19 4.09; Al 3.59 -4.19 0.00; Al -1.20 -3.39 -4.23; Al -1.21 -3.38 4.23; Al 3.64 4.22 0.01; Al -3.60 3.64 -2.27; Al -3.60 3.64 2.27; Al 1.21 0.52 -5.48; Al 1.21 0.52 5.48; Al -1.20 4.30 -3.63; Al -1.21 4.30 3.64; Cu 0.01 -1.72 -5.75; Cu 0.00 -1.72 5.75; Cu 4.81 -3.64 1.99; Cu 4.81 -3.64 -1.99; Cu -4.79 2.04 -3.81; Cu -2.39 -1.72 -5.75; Cu -4.80 2.04 3.81; Cu 2.41 -1.72 -5.74; Cu 2.41 -1.71 5.74; Cu -2.39 -1.72 5.75; Al 3.59 -3.38 -4.22; Al 3.59 -3.38 4.23; Al -3.59 0.52 -5.48; Al -3.60 0.52 5.49; Al -1.18 2.32 -6.07; Al -1.19 2.32 6.07; Al 1.21 3.68 -5.40; Al 1.21 3.68 5.40; Al 3.60 4.30 3.64; Al 3.60 4.30 -3.64; Al 1.21 -3.96 -6.01; Al 1.21 -3.96 6.01; Al -1.18 -0.09 7.31; Al -1.18 -0.09 -7.31; Al 3.61 2.32 6.07; Al 3.62 2.32 -6.07; Al -3.58 3.67 -5.39; Al -3.58 3.67 5.39; Cu 4.80 -1.72 -5.74; Cu 4.80 -1.72 5.74; Al -3.59 -3.96 6.02; Al -3.59 -3.96 -6.02; Al -1.19 -3.30 -7.36; Al -1.19 -3.30 7.36; Al 3.62 -0.09 7.31; Al 3.62 -0.09 -7.31; Al 1.23 1.72 7.90; Al 1.22 1.72 -7.90; Al 1.22 -1.44 -7.98; Al 1.22 -1.44 7.98; Cu 0.02 3.95 7.63; Cu 0.02 3.95 -7.63; Al 3.61 -3.29 7.36; Al 3.61 -3.29 -7.36; Al -3.58 1.72 7.90; Al -3.58 1.71 -7.90; Al -3.58 -1.43 -7.98; Al -3.59 -1.43 7.98; Cu -2.38 3.95 -7.63; Cu -2.38 3.95 7.63; Cu 2.42 3.95 7.63; Cu 2.42 3.95 -7.63; Cu 0.02 0.19 -9.57; Cu 0.02 0.19 9.57; Al -1.18 2.43 9.28; Al -1.17 2.43 -9.28; Cu -4.78 3.95 -7.63; Cu -4.78 3.95 7.62; Cu -2.37 0.19 9.57; Cu -2.37 0.19 -9.57; Cu 2.43 0.19 9.57; Cu 2.43 0.19 -9.57; Al 1.23 -3.87 9.14; Al 1.23 -3.87 -9.14; Al -1.17 -2.06 9.73; Al -1.17 -2.07 -9.74; Al 3.62 2.43 9.28; Al 3.63 2.43 -9.28; Al -3.57 -3.87 9.14; Al -3.57 -3.87 -9.14; Al 3.63 -2.06 9.73; Al 3.63 -2.07 -9.74; Cu -4.78 0.19 -9.57; Cu -4.78 0.19 9.57; Al 1.23 4.24 9.84; Al 1.23 4.24 -9.84; Al 1.23 -1.42 11.08; Al 1.23 -1.42 -11.08; Al -3.57 4.24 9.84; Al -3.57 4.24 -9.84; Al 1.23 1.85 11.11; Al 1.23 1.85 -11.11; Al -3.57 -1.42 11.08; Al -3.57 -1.42 -11.08; Al -3.57 1.85 11.11; Al -3.57 1.85 -11.11; Al -1.17 0.44 11.84; Al -1.17 0.44 -11.84; Cu 0.00 -3.62 11.36; Cu 0.00 -3.62 -11.36; Cu -2.34 -3.62 11.36; Cu -2.34 -3.62 -11.36; Cu 2.46 -3.62 11.36; Cu 2.46 -3.62 -11.36; Al -1.17 3.68 11.71; Al -1.17 3.68 -11.71; Al 3.63 0.44 11.84; Al 3.63 0.44 -11.84; Al 3.63 3.68 11.71; Al 3.63 3.68 -11.71; Cu 4.80 -3.62 11.36; Cu 4.80 -3.62 -11.36; Al 1.23 -0.07 13.35; Cu 0.03 2.18 13.35; Al -1.17 -1.98 13.35; Cu -2.37 2.18 13.35; Cu 2.43 2.18 13.35; Al 1.23 -3.14 13.35; Al -3.57 -0.07 13.35; Al 3.63 -1.98 13.35; Al 1.23 4.52 13.35; Al -3.57 -3.14 13.35; Cu -4.77 2.18 13.35; Al -3.57 4.52 13.35"}, "run_times": ["relaxations with the learned potential PET-MAD, which propose the guest's sites, 3 runs (96 to 168 atoms): 85 to 98 s each on 16 vCPUs (Intel Xeon).", "r²SCAN relaxation, 12 runs (96 to 168 atoms): 70 to 438 s each on 8 vCPUs (AMD EPYC, AMD EPYC 9755, Intel Xeon).", "r²SCAN single point, with a search for lower electronic states, in the DFT code, 2 runs (96 atoms): 375 to 560 s each on 8 vCPUs (AMD EPYC).", "PBEsol stresses of the perfect crystal, for its lattice, in the DFT code (6 atoms): 51 s on 16 vCPUs (AMD EPYC).", "PBEsol single point, with a search for lower electronic states, in the DFT code, 2 runs (96 atoms): 139 to 158 s each on 8 vCPUs (AMD EPYC).", "RPBE stresses of the perfect crystal, for its lattice, in the DFT code (6 atoms): 49 s on 16 vCPUs (AMD EPYC).", "RPBE single point, with a search for lower electronic states, in the DFT code, 2 runs (96 atoms): 138 to 201 s each on 8 vCPUs (AMD EPYC, Intel Xeon).", "r²SCAN single point, with a search for lower electronic states, in the DFT code, 4 runs (168 atoms): 719 to 1,724 s each on 16 vCPUs (AMD EPYC, Intel Xeon).", "PBEsol single point, with a search for lower electronic states, in the DFT code, 3 runs (168 atoms): 178 to 584 s each on 16 vCPUs (AMD EPYC, AMD EPYC 9R45).", "RPBE single point, with a search for lower electronic states, in the DFT code, 3 runs (168 atoms): 315 to 449 s each on 16 vCPUs (AMD EPYC, Intel Xeon 6975P-C).", "r²SCAN single point, with a search for lower electronic states, in the DFT code (168 atoms): 40 s on one H100.", "PBEsol single point, with a search for lower electronic states, in the DFT code (168 atoms): 33 s on one H100.", "RPBE single point, with a search for lower electronic states, in the DFT code (168 atoms): 24 s on one H100."]}